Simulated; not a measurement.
{"formula": "Ba2CuO2Br", "space_group": "R-3m", "property": "refractive index and optical absorption", "method": {"name": "r²SCAN+rVV10 by independent particles, moved to HSE06's gap, without excitons, local fields, phonons or spin–orbit coupling", "program": "dft", "known_error": "In our tests on 54 crystals with direct gaps over 1.2 eV, it missed the refractive index measured below the gap by 3% on average, while Abbe numbers were about a quarter too high, and absorption near the edge was often only half the measured."}, "notes": ["The onsets share the error of HSE06's gap. In our tests on 80 compounds of Cu or Ag, HSE06 missed the measured gap by 0.35 eV on average, and was usually too narrow.", "Coordinates of k are in the reciprocal axes of the conventional cell.", "The remaining notes are on the crystal's structure and ground state.", "r²SCAN+rVV10 puts Cu's and Ag's filled d levels too high, so such a compound's gap is typically 0.8 to 1.5 eV too narrow, and can close."], "structure": {"cell": {"a": 4.287, "c": 29.032}, "sites": [["Ba", "6c", 0, 0, 0.2484], ["Cu", "3a", 0, 0, 0], ["O", "6c", 0, 0, 0.0615], ["Br", "3b", 0, 0, 0.5]], "relaxed_in": "r²SCAN+rVV10", "starting_structure": "a measured one from the Crystallography Open Database"}, "values": {"refractive_index_at_long_wavelengths": 1.86, "electronic_permittivity": 3.47, "refractive_index_at_589_nm": 1.91, "refractive_index_at_589_nm_by_polarisation": {"across c": 1.94, "along c": 1.86}, "birefringence_at_long_wavelengths": 0.06, "birefringence_at_589_nm": 0.076, "abbe_number": 22, "onset_of_direct_absorption_at_1_per_μm_eV": 3.91, "onset_above_band_gap_eV": 0.09, "onset_of_direct_absorption_at_10_per_μm_eV": 4.63, "direct_absorption_at_589_nm_per_μm": 0, "efficiency_of_an_ideal_solar_cell_0.5_μm_thick_by_direct_absorption_percent": 0.1}, "ground_state": {"method": "r²SCAN+rVV10", "program": "dft", "energy_above_hull_meV_per_atom": 0, "magnetic_order": "none"}, "notes_on_the_results": {"notes": ["Every transition is moved up by 1.33 eV, which makes the least direct gap 3.82 eV, as in HSE06. That is also its band gap.", "The transition across r²SCAN+rVV10's least direct gap, at the zone-boundary point k = (0.5, 0, 0.5), is weak: its Kane energy 2|p|²/m is 0.04 eV, as a mean over polarisations (0.07 across c and 0.00 along c). The first transition at that point whose mean Kane energy is 1 eV or more lies 0.79 eV higher.", "Some polarisation reaches 1 per μm at 3.88 eV, and at 3.96 eV all of them do, a spread of 0.08 eV. By axis, it is first reached at 3.88 eV across c and 3.96 eV along c.", "Up to 11 eV, the mean ε₂, smoothed, has 5 peaks, of which the lowest in energy and the most prominent are 0.92 at 4.2 eV, 3.7 at 5.0 eV, 2.7 at 7.1 eV and 4.9 at 9.5 eV."]}, "run_times": {"this_property": ["HSE06 single point with band energies (6 atoms, 64 k-points, bands at 3 k-points): 13 s on 16 vCPUs (AMD EPYC).", "r²SCAN+rVV10 single point with independent-particle optics, 2 runs (6 atoms, 121 k-points): 16 s (1 k-point for the optics, 22 empty bands) and 2.1 min (39 empty bands) on 4 vCPUs (AMD EPYC).", "Together these used 13 vCPU-minutes."]}}